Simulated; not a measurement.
{"material": "amorphous W₅₀B₃₇Si₈Ta₅", "nominal_atomic_percent": {"B": 37.0, "Si": 8.0, "Ta": 5.0, "W": 50.0}, "how_its_cells_were_made": "The learned potential PET-MAD-S 1.6 cooled 6 melts of about 100 atoms (starting temperature 4500 K) at 120 K/ps, with its pressure corrected to DFT's, to 45% of their starting temperature, and then to 300 K in a few ps. VASP, in r²SCAN at one k-point, without spin, then relaxed each glass's atoms and volume at 0 K. So fast a quench leaves more disorder than a real glass has, and the composition may really crystallise or unmix.", "cell": "Number 4 of 6. One cell's values scatter about the glass's.", "atoms_in_the_cell": {"B": 37, "Si": 8, "Ta": 5, "W": 50}, "structure": {"method": "A learned potential's quench, relaxed in r²SCAN by VASP.", "cubic_cell_side_angstrom": 10.705, "positions_angstrom": {"B": [[5.37, 7.63, 10.14], [6.74, 4.05, 1.15], [6.2, 2.0, 3.91], [7.65, 3.56, 7.32], [6.4, 8.66, 4.31], [8.25, 10.63, 8.79], [0.93, 5.09, 8.04], [8.86, 9.18, 6.48], [3.26, 4.74, 1.79], [10.33, 2.31, 5.93], [6.17, 9.72, 1.56], [7.26, 4.58, 2.78], [8.7, 6.68, 0.31], [2.41, 2.38, 9.67], [9.33, 1.01, 3.51], [4.43, 6.06, 2.05], [2.82, 3.58, 3.17], [9.82, 0.64, 6.23], [2.73, 8.78, 9.12], [0.19, 3.9, 0.38], [1.36, 0.57, 1.62], [10.06, 8.62, 2.92], [2.49, 9.91, 4.86], [9.67, 5.95, 5.25], [8.15, 5.22, 8.03], [8.76, 10.46, 5.12], [3.65, 10.11, 3.51], [3.08, 7.0, 6.08], [3.03, 10.56, 1.67], [4.71, 0.56, 8.99], [9.48, 0.25, 10.02], [2.01, 7.94, 4.85], [3.8, 5.49, 9.01], [7.08, 3.56, 4.16], [8.28, 8.98, 8.04], [0.33, 0.44, 3.57], [6.52, 8.66, 0.21]], "Si": [[4.44, 10.12, 7.16], [2.44, 7.06, 2.27], [9.19, 2.38, 0.1], [8.6, 6.09, 3.31], [6.75, 10.28, 6.0], [3.24, 2.4, 6.34], [5.55, 2.24, 0.28], [4.96, 6.12, 5.93]], "Ta": [[5.41, 3.51, 5.72], [7.78, 2.29, 2.23], [0.16, 7.31, 0.96], [5.87, 5.08, 8.02], [6.52, 1.53, 7.92]], "W": [[8.5, 8.1, 4.58], [1.17, 2.82, 7.82], [9.83, 4.28, 6.84], [1.47, 9.6, 0.0], [0.97, 6.44, 6.23], [0.64, 1.48, 10.31], [6.29, 9.57, 8.78], [4.29, 9.64, 10.62], [1.02, 7.32, 8.91], [3.01, 4.84, 7.03], [4.33, 7.55, 8.11], [9.01, 4.72, 1.31], [1.95, 4.54, 9.94], [1.51, 9.3, 2.87], [4.31, 8.53, 5.11], [6.58, 6.28, 1.12], [4.59, 8.4, 2.38], [6.06, 6.52, 3.76], [2.15, 8.97, 6.95], [0.08, 9.35, 5.19], [6.66, 7.86, 6.58], [2.57, 0.39, 8.63], [0.05, 2.34, 2.21], [9.81, 10.48, 1.55], [8.03, 8.43, 1.9], [1.12, 4.77, 2.2], [9.47, 3.82, 4.07], [9.24, 8.68, 10.01], [0.37, 6.74, 3.72], [7.33, 10.58, 3.38], [10.47, 10.07, 8.09], [7.27, 0.32, 0.21], [9.26, 1.93, 8.22], [3.19, 7.04, 10.61], [5.03, 0.78, 2.24], [9.86, 5.43, 9.47], [9.37, 7.15, 7.29], [2.4, 1.38, 3.6], [7.36, 3.65, 9.73], [5.16, 3.72, 2.73], [1.34, 0.85, 5.99], [7.61, 5.3, 5.69], [1.33, 3.62, 4.88], [7.33, 6.96, 9.24], [4.78, 4.72, 0.13], [4.21, 2.99, 8.82], [3.29, 5.61, 4.1], [7.99, 1.89, 5.48], [2.96, 2.54, 1.16], [4.76, 0.84, 5.05]]}}, "density": {"method": "The volume that VASP's r²SCAN gave after the learned potential's quench.", "known_error": "Against 31 measured amorphous metals it was 3% high on average, and its root-mean-square error in a change was 9%.", "g_per_cm3": 14.5}, "resistivity": {"method": "Calculated by the Kubo–Greenwood formula, in r²SCAN without spin, by our plane-wave PAW DFT code, at 500 eV on a shifted 3×3×3 mesh. The formula's delta function is broadened to a half-width of 0.1 eV at 1/e of its height. The conductivity is averaged over the axes. The structure is VASP's relaxed one, with no thermal motion, so the temperature enters only by the Fermi function. Spin–orbit coupling, localisation beyond the cell, and a real sample's impurities, voids and surfaces are left out.", "known_error": "It narrowly missed our bar on 93 measured amorphous metals with under 40% of Mn, Fe and Co. It was about 10% low on average, and the root-mean-square error of the logarithm was 26% (32% among films), against 53% for one constant. By a split made afterwards, the 71 that are based on transition metals give 21% against 28%, with 83% of clearly different pairs in the right order, where our bar is 85%. All ten that measure over 300 µΩ cm came out at 0.4 to 0.7 of that. Only one of the 93 held nitrogen, and none was a boride or phosphide of an early transition metal.", "at_300_k_microohm_cm": 164.0, "at_other_broadenings_microohm_cm": {"0.05 eV": 156.0, "0.2 eV": 166.0, "0.4 eV": 167.0}, "notes_on_the_results": {"cautions": ["Among the checked alloys that were calculated at 100 to 200 µΩ cm, one constant did as well as this method (22%), so a small difference from another such alloy may not be real."]}}, "density_of_states": {"method": "Our sums over the same levels, in r²SCAN without spin, by our plane-wave PAW DFT code, each broadened by exp(−x²/s²) with s = 0.15 eV, and counting both spins.", "known_error": "It wasn't checked against measurements. A measured Sommerfeld coefficient is larger than the bare one, by the electrons' coupling to vibrations and spins.", "at_the_fermi_level_per_ev_and_atom": 0.4}, "run_times": ["r²SCAN ground state and Kubo–Greenwood sums in our DFT code (100 atoms): 123 s on 16 vCPUs (AMD EPYC)."]}